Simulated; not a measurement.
{"film": "amorphous ZrSiO₄", "guest": "Al", "charge": "+1", "method": "Plane-wave PAW DFT in our DFT code, at Γ, in fixed periodic cells with one added atom of the guest. Many starts were proposed by a learned potential, and r²SCAN found every structure here, with a cutoff of 330 eV, coarse grids and a held total spin. Energies are single points at those structures, with a free spin and the program's search for lower electronic states, in r²SCAN, r²SCAN+rVV10 and PBEsol at 570 eV, and in HSE06 and DD-PBE0 at 510 eV. (The cutoffs are smooth, and the program's warnings quote their upper ends, 10% higher.) Another method may prefer another site, spin or path than r²SCAN's. DD-PBE0 is PBE0 with 1/ε∞ of exact exchange, here 0.3. A full shell with a wide gap was tested for a magnetic state only in r²SCAN. There is no spin–orbit coupling, and no thermal or zero-point term. A cell's highest filled and lowest empty Kohn–Sham levels are given where they lie at the guest, shifted for its images, which can put them outside the gap.", "cells": "The film is modelled by 6 periodic cells, with no surface, which were chosen from 8 for a low energy, a wide gap and few dangling bonds. First the learned potential PET-MAD-S 1.6 quenched them from the melt at a median rate of about 70 K/ps, with springs to keep hot anions from pairing. r²SCAN, in an earlier build of our DFT code, then aged each by keeping whichever of over 100 local disturbances lowered it, and r²SCAN+rVV10 relaxed it to zero stress. This record uses 2 of them.", "check_against_measurements": "This film and charge haven't been checked. In the method's main check, which it missed, singly charged ions' barriers in SiO₂ and As₂Se₃ were about a quarter too low. Six looser comparisons were from 56% too low to 31% too high, and four disputed or doubtful measurements were missed by factors of 2 to 9.", "known_errors": "Cells' barriers scatter by a median 21% of their mean. A missed chain leaves a barrier too high, and a missed site too low. Searched twice as hard from another seed, 11 barriers under 2.8 eV moved by a mean of 7% (37% at worst). Higher ones are usually too high: 11 moved by a mean of 12% (39% at worst), mostly downwards. The RPA, at r²SCAN's structures, differed from 113 full shells' barriers by a mean of 4%, and VASP's r²SCAN from 14 barriers by 1%. In cells four times as large, 9 barriers at charge +1 moved by a mean of 1.4%, and 3 other saddles weren't found again. Real films have rarer and deeper traps, and other defects, than a few small cells do.", "film_alone": {"atoms_in_a_cell": {"O": 72, "Si": 18, "Zr": 18}, "density_g_per_cm3": 3.84, "r²SCAN_permittivity_at_Γ_as_a_median_of_three_cells": {"static": 10.43, "optical": 3.29}, "gap_at_Γ_eV": {"r²SCAN": 4.34, "r²SCAN+rVV10": 4.32, "PBEsol": 3.81, "HSE06": 5.51, "DD-PBE0": 6.78}}, "definitions": "A cell's barrier is the highest top on the lowest chain of hops found that takes the guest from its lowest site to a site at least 10 Å away, and counts from the lowest site. The search, in r²SCAN, pulled the guest from the low sites in many directions, ran elastic bands between some of them, converged the saddles that mattered, and relaxed to both sides of each. The other methods were run only at the first site and r²SCAN's one or two highest tops, so they can miss their own highest. It's that atom's own barrier, with no field and no other defect. The charge is the whole cell's, and the barrier has no correction for its images. The film's strain energy is that of its atoms as they stand, with the guest taken away, over the untouched film. Its lasting change compares the last site with the first, each emptied and relaxed. Two of the film's atoms count as bonded up to 0.33 Å over their covalent radii's sum, unless both are Si, Ge, B or P and they share two or more N, O or C neighbours. A bond is listed as broken or made only if their distance also changes by over 0.5 Å, and a metal's contacts with metals, Si or Ge aren't listed.", "mean_barrier_eV": {"r²SCAN": 3.68, "r²SCAN+rVV10": 3.64, "PBEsol": 3.49, "HSE06": 3.9, "DD-PBE0": 3.98}, "methods_spread_percent_of_r²SCAN's": 13, "methods_agree_on_the_cells'_order": true, "rates": {"about": "log₁₀ of the rate a second of such a move, from each method's mean barrier, with an assumed prefactor of 10¹³ a second, no field, and the film and the charge unchanged. An error of 0.2 eV is 1.5 powers of ten at 400 °C.", "100 °C": {"r²SCAN": -36.7, "r²SCAN+rVV10": -36.2, "PBEsol": -34.1, "HSE06": -39.7, "DD-PBE0": -40.8, "r²SCAN's_slowest_and_fastest_cells": [-41.4, -32.1]}, "400 °C": {"r²SCAN": -14.6, "r²SCAN+rVV10": -14.3, "PBEsol": -13.1, "HSE06": -16.2, "DD-PBE0": -16.8, "r²SCAN's_slowest_and_fastest_cells": [-17.1, -12.0]}}, "by_cell": {"cell 1": {"search": "4 paths that a learned potential proposed, 424 pulls and 13 bands met 229 sites and 36 converged saddles, in 17,762 force calls, of which the last 2,660 gained little or nothing.", "barrier_eV": {"r²SCAN+rVV10": 4.0, "PBEsol": 3.66, "HSE06": 4.06, "DD-PBE0": 4.13}, "r²SCAN": {"lowest_site": {"film's_bonds_changed": {"broken": {"Zr–O": 11}, "made": {"Zr–O": 9, "Si–O": 1}}, "neighbours_Å": "O 1.72, O 1.75, O 1.82, O 1.90, O 2.13", "guest's_Bader_charge_e": 2.6, "cell's_moment_μB": 0, "film's_strain_energy_eV": 9.19, "atoms_within_3.6_Å_of_the_guest_xyz": "O -0.92 -0.21 1.43; O 0.11 -1.45 -0.98; O 1.67 -0.30 0.65; O 0.33 1.66 -0.86; O -1.79 0.55 -1.02; Si -0.82 1.43 -2.06; Si -0.87 -2.64 -1.25; Si 2.11 -1.56 1.65; O -0.19 0.45 -3.17; Si -1.46 0.05 2.88; O -2.01 -2.77 -0.13; O 2.30 1.98 1.88; Si -3.42 0.38 -1.03"}, "highest_top": {"distance_from_the_lowest_site_Å": 2.3, "film's_bonds_changed_since_then": {"broken": {"Zr–O": 9, "Si–O": 1}, "made": {"Zr–O": 11}}, "neighbours_Å": "O 1.74, O 1.97, O 2.04, O 2.21, Zr 3.20", "guest's_Bader_charge_e": 1.73, "cell's_moment_μB": 0.0, "guest's_Hirshfeld_moment_μB": 0.14, "film's_strain_energy_eV": 4.12, "atoms_within_3.6_Å_of_the_guest_xyz": "O -0.93 1.46 0.18; O 1.60 -1.09 -0.36; O 0.46 0.58 -1.89; O -1.53 -0.76 -1.40; Si -0.40 -0.59 -2.60; Si -1.41 1.89 1.64; Si 2.78 -0.52 0.62; Zr 1.77 2.10 -1.22; O -1.31 0.68 2.80; Zr 0.62 -0.41 3.11; O 2.40 -0.31 2.15; O 0.53 -1.94 -2.62; O -0.29 -2.11 2.66; O 3.27 1.00 0.07; Si -3.18 -0.34 -1.24"}, "hops": [{"top_eV": 2.07, "top_is": "the highest point of a pull or a band, as no saddle converged", "neighbours_at_the_top_Å": "O 1.75, O 1.81, O 1.83", "next_site_eV": 1.22, "neighbours_there_Å": "O 1.70, O 1.72, O 1.75, O 1.94", "guest_moves_Å": 0.6, "film's_largest_move_Å": 0.8}, {"top_eV": 3.16, "neighbours_at_the_top_Å": "O 1.68, O 1.70, O 1.78, O 2.04", "next_site_eV": 0.45, "neighbours_there_Å": "O 1.74, O 1.79, O 1.95, Zr 3.08", "guest_moves_Å": 1.1, "film's_largest_move_Å": 2.2, "lesser_sites_passed": 2}, {"neighbours_at_the_top_Å": "O 1.74, O 1.97, O 2.04, O 2.21, Zr 3.20", "next_site_eV": 2.97, "neighbours_there_Å": "O 1.85, O 2.47", "guest_moves_Å": 3.7, "film's_largest_move_Å": 2.4, "lesser_sites_passed": 1}, {"top_eV": 3.4, "neighbours_at_the_top_Å": "O 1.79, O 2.08", "next_site_eV": 3.02, "neighbours_there_Å": "O 1.90, O 1.98, O 2.14, Zr 2.99", "guest_moves_Å": 2.6, "film's_largest_move_Å": 0.7}, {"top_eV": 3.65, "neighbours_at_the_top_Å": "O 2.19, O 2.25", "next_site_eV": 1.82, "neighbours_there_Å": "O 1.79, O 1.81, O 1.89, O 2.35, Zr 2.79", "guest_moves_Å": 3.2, "film's_largest_move_Å": 0.6}, {"top_eV": 3.3, "neighbours_at_the_top_Å": "O 1.73, O 1.75, O 1.78, O 2.18", "next_site_eV": 2.92, "neighbours_there_Å": "O 1.83, O 1.86, O 1.89, O 1.91, O 1.92", "guest_moves_Å": 1.6, "film's_largest_move_Å": 0.6}], "film's_bonds_changed_at_the_end": {"broken": {"Zr–O": 10, "Si–O": 1}, "made": {"Zr–O": 12}}, "lasting_change_in_the_film_eV": -2.65}}, "cell 2": {"search": "11 paths that a learned potential proposed, 429 pulls (12 of them drawing together atoms of the film that had lost a bond) and 11 bands met 234 sites and 68 converged saddles, in 19,023 force calls, of which the last 7,509 gained little or nothing.", "barrier_eV": {"r²SCAN": 3.34, "r²SCAN+rVV10": 3.27, "PBEsol": 3.31, "HSE06": 3.75, "DD-PBE0": 3.84}, "r²SCAN": {"lowest_site": {"film's_bonds_changed": {"broken": {"Zr–O": 12, "Si–O": 1}, "made": {"Zr–O": 9, "Si–O": 2}}, "neighbours_Å": "O 1.73, O 1.78, O 1.79, O 1.81", "guest's_Bader_charge_e": 2.59, "cell's_moment_μB": 0, "film's_strain_energy_eV": 8.19, "atoms_within_3.6_Å_of_the_guest_xyz": "O 1.73 0.07 0.06; O -0.74 0.74 -1.44; O -1.06 -1.44 -0.14; O -0.39 1.36 1.12; Si 0.72 2.62 1.11; Zr -1.93 -0.70 -2.18; Si 2.74 0.65 1.16; O 0.84 2.98 -0.44; O 0.52 -2.12 2.55; O 2.08 -2.02 -1.74; Zr -0.64 2.84 -1.74; O 2.07 2.03 1.78; Si -2.19 -2.67 0.01; O 2.08 0.38 -2.86"}, "highest_top": {"distance_from_the_lowest_site_Å": 7.6, "film's_bonds_changed_since_then": {"broken": {"Zr–O": 9, "Si–O": 1}, "made": {"Zr–O": 11}}, "neighbours_Å": "O 1.72, O 1.73, O 1.79, O 1.83", "guest's_Bader_charge_e": 2.58, "cell's_moment_μB": 0, "film's_strain_energy_eV": 9.39, "atoms_within_3.6_Å_of_the_guest_xyz": "O -0.49 -1.41 0.85; O 0.50 1.65 -0.09; O -1.23 -0.01 -1.31; O 1.61 -0.37 -0.78; O -1.20 1.31 1.78; Si -0.12 2.34 1.24; O 0.05 -2.01 -2.04; Zr -1.76 -2.15 -0.83; Zr 0.47 0.12 -2.87; Si -0.30 -2.08 2.33; Zr 2.73 1.50 -0.55; O 3.04 0.36 1.39; Zr 1.96 -2.23 -1.63; O -3.05 -1.38 0.61; O 0.95 -1.35 3.00; O 1.20 2.34 2.22; O 1.80 1.67 -2.48"}, "hops": [{"top_eV": 3.02, "top_is": "the highest point of a pull or a band, as no saddle converged", "neighbours_at_the_top_Å": "O 1.74, O 1.81, O 1.94, O 2.30, O 2.38", "next_site_eV": 1.29, "neighbours_there_Å": "O 1.74, O 1.78, O 1.86, O 1.91", "guest_moves_Å": 1.7, "film's_largest_move_Å": 1.0, "lesser_sites_passed": 2}, {"top_eV": 1.95, "neighbours_at_the_top_Å": "O 1.72, O 1.74, O 1.86", "next_site_eV": 0.21, "neighbours_there_Å": "O 1.74, O 1.78, O 1.79, O 1.81", "guest_moves_Å": 1.7, "film's_largest_move_Å": 1.0, "lesser_sites_passed": 1}, {"top_eV": 3.28, "neighbours_at_the_top_Å": "O 1.75, O 1.78, O 1.78, O 2.16, O 2.25", "next_site_eV": 0.62, "neighbours_there_Å": "O 1.74, O 1.75, O 1.75, O 1.77", "guest_moves_Å": 4.2, "film's_largest_move_Å": 2.4, "lesser_sites_passed": 3}, {"top_eV": 2.75, "neighbours_at_the_top_Å": "O 1.69, O 1.75, O 1.78, O 1.84", "next_site_eV": 1.56, "neighbours_there_Å": "O 1.76, O 1.83, O 1.88, O 1.92, O 1.94", "guest_moves_Å": 3.2, "film's_largest_move_Å": 1.6, "lesser_sites_passed": 5}, {"top_eV": 3.34, "neighbours_at_the_top_Å": "O 1.72, O 1.73, O 1.79, O 1.83", "next_site_eV": 0.76, "neighbours_there_Å": "O 1.75, O 1.76, O 1.76, O 1.79", "guest_moves_Å": 4.4, "film's_largest_move_Å": 1.3, "lesser_sites_passed": 5}, {"top_eV": 2.78, "neighbours_at_the_top_Å": "O 1.72, O 1.75, O 1.76", "next_site_eV": 2.5, "neighbours_there_Å": "O 1.76, O 1.80, O 1.81, O 1.87", "guest_moves_Å": 1.5, "film's_largest_move_Å": 1.1}], "film's_bonds_changed_at_the_end": {"broken": {"Zr–O": 9, "Si–O": 1}, "made": {"Zr–O": 12}}, "lasting_change_in_the_film_eV": -0.08}}}, "doubts": ["Some of these results are doubtful; see the notes after them."], "notes_on_the_results": {"doubts": ["At the lowest site in cell 1, in r²SCAN, r²SCAN+rVV10, PBEsol, HSE06 and DD-PBE0, an electron lies in the film, away from the guest.", "At the highest top in cell 1, the state in r²SCAN, r²SCAN+rVV10, HSE06 and DD-PBE0 has opposite spins on different atoms, but the structure was found without spin.", "At the lowest site in cell 2, in r²SCAN, r²SCAN+rVV10, PBEsol, HSE06 and DD-PBE0, an electron lies in the film, away from the guest.", "At the highest top in cell 2, in r²SCAN, r²SCAN+rVV10, PBEsol, HSE06 and DD-PBE0, an electron lies in the film, away from the guest."]}, "run_times": ["further relaxations at one charge, in r²SCAN at the searches' cutoff, in our DFT code, 2 runs (109 atoms): 1,526 to 1,571 s each on 8 vCPUs (AMD EPYC).", "a stretch of the search for hops, in r²SCAN at the searches' cutoff, in our DFT code, 9 runs (109 atoms): 653 to 8,226 s each on 8 vCPUs (AMD EPYC, Intel Xeon).", "searches for saddles and their ends with a learned potential, and not DFT, 4 runs (109 atoms): 640 to 711 s each on one shared H100.", "saddles from proposed paths, in r²SCAN at the searches' cutoff, in our DFT code, 2 runs (109 atoms): 2,779 to 7,483 s each on 8 vCPUs (AMD EPYC).", "bands that could complete a lower chain, in r²SCAN at the searches' cutoff, in our DFT code (109 atoms): 61 s on one H100.", "a stretch of the search for hops, in r²SCAN at the searches' cutoff, in our DFT code (109 atoms): 557 s on one H100.", "single points in r²SCAN, with the search for lower states, in our DFT code, 8 runs (108 to 109 atoms): 118 to 2,275 s each on 8 vCPUs (AMD EPYC, AMD EPYC 9755, Intel Xeon).", "single points in r²SCAN, then r²SCAN+rVV10, then PBEsol, with the search for lower states, in our DFT code, 5 runs (109 atoms): 247 to 433 s each on 8 vCPUs (AMD EPYC).", "single points in HSE06, then DD-PBE0, with the search for lower states, in our DFT code, 2 runs (109 atoms): 45 to 52 s each on one H100.", "relaxations of the film with the guest taken out, in r²SCAN at the searches' cutoff, in our DFT code, 2 runs (108 atoms): 270 to 590 s each on 4 vCPUs (AMD EPYC, Intel Xeon).", "a stretch of the search for hops, in r²SCAN at the searches' cutoff, in our DFT code, 3 runs (109 atoms): 4,844 to 7,893 s each on 16 vCPUs (Intel Xeon).", "single points in HSE06, then DD-PBE0, with the search for lower states, in our DFT code, 3 runs (109 atoms): 313 to 1,480 s each on 16 vCPUs (AMD EPYC, Intel Xeon 6975P-C)."]}